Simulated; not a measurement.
{"formula": "Cu5Si2S7", "space_group": "Cc", "property": "vacancy", "of": {"defect": "S vacancy", "site": ["S", "4a", 0.0391, 0.3266, 0.802], "charge": 0}, "method": {"name": "r²SCAN supercell, relaxed in a fixed cell", "program": "dft", "known_error": "In 25 pure metals the vacancy's energy was 0.3 eV from the measured one on average and up to 1.1 eV off; no alloy or metallic compound was checked, and of magnetic compounds only two oxides, whose O vacancies were 0.3 and 0.9 eV too high."}, "notes": ["It is in a supercell of 84 atoms that repeats every 9.5 Å.", "In the compound the chemical potential of S is at most its element's, and wherever it is lower, the vacancy costs less by as much.", "An element's sites are numbered in the order in which the structure lists them.", "The remaining notes are on the crystal's structure and ground state.", "A real form can lie above another if it is made at high pressure or temperature. DFT can also misrank two forms, as r²SCAN puts rutile above anatase, and hcp Co above bcc."], "caution": "The crystal's structure or ground state is in some doubt; see the notes after the results.", "structure": {"cell": {"a": 16.249, "b": 6.304, "c": 9.544, "beta": 92.19}, "sites": [["Cu", "4a", 0, 0.1464, 0], ["Cu", "4a", 0.0682, 0.3261, 0.3533], ["Cu", "4a", 0.2147, 0.3355, 0.0727], ["Cu", "4a", 0.2846, 0.1762, 0.4361], ["Cu", "4a", 0.4292, 0.1718, 0.1474], ["Si", "4a", 0.1395, 0.1713, 0.7077], ["Si", "4a", 0.3554, 0.3356, 0.7755], ["S", "4a", 0.0391, 0.3266, 0.802], ["S", "4a", 0.1076, 0.1491, 0.1593], ["S", "4a", 0.171, 0.3302, 0.5215], ["S", "4a", 0.2475, 0.1695, 0.8631], ["S", "4a", 0.3195, 0.3443, 0.2348], ["S", "4a", 0.3915, 0.1692, 0.5934], ["S", "4a", 0.4516, 0.3204, 0.9339]], "relaxed_in": "r²SCAN", "starting_structure": "a measured one from the Crystallography Open Database"}, "values": {"formation_energy_with_its_atom_put_in_its_element_eV": 2.4, "the_same_with_no_atom_moved_eV": 3.47, "element_as": "orthorhombic S₈ (space group Fddd)", "change_of_net_moment_muB": 0.0}, "ground_state": {"method": "r²SCAN", "program": "dft", "energy_above_hull_meV_per_atom": 8, "magnetic_order": "none"}, "notes_on_the_results": {"notes": ["Of the sites that DFT relaxed, the cheapest is S1.", "Relaxing moves the nearest atoms: 1 Si by 1.11 Å outwards; 3 Cu by 0.61 to 0.74 Å outwards. The distances that shorten by 0.4 Å or more, to under 3.6 Å, are 1 Cu–Si from 3.57 to 2.47 Å, 1 Cu–Si from 3.67 to 2.61 Å, 1 Cu–Cu from 3.49 to 2.88 Å, 1 Cu–Cu from 3.52 to 3.00 Å, 1 Cu–Cu from 3.68 to 3.01 Å, 1 Cu–Cu from 3.75 to 3.15 Å and 8 more, which may include new bonds.", "A learned potential (PET-OMat) gave DFT its first guesses. It also pushed the atoms around this vacancy to look for other minima, and the lowest that it reached in that way led DFT to a higher form. From the undistorted crystal, DFT reached the same energy. Also relaxed: S2, 0.14 eV higher (its largest move is Si's 1.08 Å and its shortest new contact is Cu–Si at 2.48 Å); S7 from a pushed guess, 0.20 eV higher (its largest move is Si's 1.23 Å and its shortest new contact is S–Si at 2.24 Å); S5 from a pushed guess, 0.22 eV higher (its largest move is Si's 1.19 Å and its shortest new contact is Cu–Si at 2.52 Å); S6 from its first guess, 0.27 eV higher; S5 from its first guess, 0.30 eV higher; S6 from a pushed guess, 0.33 eV higher; S3 from its first guess, 0.34 eV higher; S3 from the undistorted crystal, 0.52 eV higher; S1 from a pushed guess, 0.58 eV higher; S7 from its first guess, 0.60 eV higher; S4, 1.03 eV higher. Part of that comparison is only on the relaxation's coarser k-points.", "The remaining notes are on the crystal's structure and ground state.", "The crystal lies 8 meV per atom above another structure of this formula, one built by analogy with a form of Cu₅Sn₂S₇, in space group C2.", "The ground state's Fermi level lies about 0.2 eV below a gap of about 2.1 eV, with 2 holes between them for every 28 atoms."]}, "run_times": {"this_property": ["The learned potential PET-OMat, relaxations of a supercell with a vacancy (83 atoms, 7 defect positions): 3.9 min on 16 vCPUs (AMD EPYC).", "r²SCAN relaxation in a fixed cell, 21 runs (12 k-points): from 52 s (84 atoms, 4 steps) to 3.4 min (83 atoms, 14 steps) on 16 vCPUs (AMD EPYC), summing to 35 min.", "r²SCAN single point, 50 runs: from 42 s (83 atoms, 12 k-points) to 4.2 min (83 atoms, 90 k-points) on 16 vCPUs (AMD EPYC), summing to 88 min.", "r²SCAN single point (28 atoms, 36 k-points): 32 s on 4 vCPUs (AMD EPYC).", "Together these used 34 vCPU-hours.", "Its runs, timed or not, include those on the perfect crystal, but not any shared ones behind its element's energy."]}}